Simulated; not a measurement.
{"formula": "Ba2ZrGeO6", "space_group": "Fm-3m", "property": "Seebeck coefficient against doping and temperature", "of": {"carriers": "holes"}, "method": {"name": "Boltzmann equation at a constant relaxation time, on HSE06's bands with spin–orbit coupling, as our own script fitted them to its levels and r²SCAN's", "program": "The DFT code and BoltzTraP2 26.3.1", "known_error": "In our only tests with gaps over 1 eV in r²SCAN, on three oxides and TiCoSb, whose gaps reach 2.2 eV, it fell short of all 14 measured coefficients, typically by a third."}, "notes": ["BoltzTraP2 interpolated the bands from 78 k-points that symmetry leaves distinct, and misses further points near the edges by about 2 meV.", "Each mass is that of one parabolic band with as many holes and the same conductivity or Seebeck coefficient.", "While one sign of carrier conducts, the coefficient depends on how the relaxation time changes with energy, and not on its length. The second set of values has scattering in proportion to the density of states, which in doped crystals missed measurements by more, nearly always falling short, and sometimes had the wrong sign.", "Doping only moves the Fermi level in the static crystal's bands, which is crude at 10²¹ per cm³. Phonon drag and polarons are left out, and whether the crystal can be so doped or so heated isn't calculated.", "The remaining notes are on the crystal's structure and ground state.", "The gap in r²SCAN is typically 20 to 30% too narrow, by our tests."], "caution": "Some of these results are doubtful; see the notes after them.", "structure": {"cell": {"a": 8.088}, "sites": [["Ba", "8c", 0.25, 0.25, 0.25], ["Zr", "4a", 0, 0, 0], ["Ge", "4b", 0.5, 0.5, 0.5], ["O", "24e", 0.2607, 0, 0]], "relaxed_in": "r²SCAN", "starting_structure": "a calculated one from the Alexandria database"}, "values": {"net_doping_per_cm3": [1e+18, 1e+19, 1e+20, 1e+21], "seebeck_coefficient_microvolt_per_K": {"300 K": [737, 539, 343, 160], "600 K": [812, 614, 416, 220], "900 K": [847, 649, 451, 253]}, "seebeck_coefficient_with_scattering_by_density_of_states_microvolt_per_K": {"300 K": [667, 470, 279, 132], "600 K": [781, 582, 386, 199], "900 K": [822, 623, 425, 229]}, "conductivity_over_relaxation_time_1e18_per_ohm_m_s": {"300 K": [0.015, 0.15, 1.5, 14], "600 K": [0.014, 0.14, 1.4, 14], "900 K": [0.013, 0.13, 1.3, 13]}, "fermi_level_below_the_valence_band_top_eV": {"300 K": [-0.15, -0.09, -0.03, 0.05], "600 K": [-0.36, -0.24, -0.12, 0.01], "900 K": [-0.59, -0.41, -0.23, -0.04]}, "conductivity_mass_in_electron_masses": {"300 K": [1.9, 1.9, 1.9, 2.0], "600 K": [2.0, 2.0, 2.0, 2.1], "900 K": [2.2, 2.2, 2.2, 2.2]}, "seebeck_mass_in_electron_masses": {"300 K": [6.6, 6.6, 6.6, 6.7], "600 K": [5.9, 5.9, 5.9, 5.7], "900 K": [5.2, 5.2, 5.2, 5.0]}, "highest_power_factor_over_relaxation_time_1e10_W_per_m_K2_s": {"300 K": 36, "600 K": 66, "900 K": 81}, "doping_at_that_power_factor_per_cm3": {"300 K": 1e+21, "600 K": 1e+21, "900 K": 1e+21}, "seebeck_coefficient_at_that_power_factor_microvolt_per_K": {"300 K": 160, "600 K": 220, "900 K": 253}, "gap_of_these_bands_eV": 5.59}, "ground_state": {"method": "r²SCAN", "program": "dft", "energy_above_hull_meV_per_atom": 32, "magnetic_order": "none"}, "notes_on_the_results": {"notes": ["The bands are r²SCAN's, corrected by a fit to HSE06's own levels at 52 k-points. Near the edges the fit misses a point that is left out of it by about 1 meV, on average.", "The bands have a gap of 5.59 eV, against a gap of 4.48 eV in r²SCAN with spin–orbit coupling.", "Within 0.3 eV of their top, the valence bands have maxima at Γ (one valley, shared by 2 bands), at Γ (one valley, 0.02 eV lower) and at Γ (one valley, shared by 2 bands, 0.29 eV lower).", "The highest power factor is sought among the dopings of 10¹⁷ to 10²¹ per cm³ that give the coefficient the carriers' own sign, and leave the Fermi level within 0.5 eV of the gap. At 300, 600 and 900 K it is still rising at one of those limits."]}, "run_times": {"this_property": ["r²SCAN+SOC single point with band energies, 3 runs (10 atoms, 4×4×4 k-mesh): from 13 s (bands at 4 k-points) to 33 s (bands at 19 k-points) on 4 vCPUs (Intel Xeon), summing to 67 s.", "r²SCAN+SOC single point with band energies (10 atoms, 4×4×4 k-mesh, bands at 63 k-points): 17 s on 16 vCPUs (Intel Xeon).", "Gaussian-process model of a hybrid's correction to the bands, 3 runs: 1 s each on 4 vCPUs (AMD EPYC), summing to 3 s.", "HSE06+SOC single point with band energies, 2 runs (10 atoms, 3×3×3 k-mesh, light settings): 29 s (bands at 28 k-points) and 56 s (bands at 20 k-points) on 16 vCPUs.", "BoltzTraP2, band interpolation and Boltzmann transport (10 atoms, 13 bands, 78 irreducible k-points): 5 s on 4 vCPUs (AMD EPYC).", "BoltzTraP2, band interpolation and search for valleys (10 atoms, 13 bands, 78 irreducible k-points): 3 s on 4 vCPUs (AMD EPYC).", "Together these used 32 vCPU-minutes."]}}